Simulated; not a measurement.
{"series": "Guests in place of Al at the Σ3 (112)[1-10] symmetric tilt boundary of IrAl (CsCl type)", "what_changes": "the guest", "about": "These values are gathered from the members' own records, and the series may have further members that aren't given here. A pair of members is compared in the methods that have both. The methods disagree on it if two put it in opposite orders, each by more than any stated margin, and it's otherwise too close to tell if one is within that margin. Signs are counted likewise. A percentage is null where the mean size is within the margin. Agreement between methods doesn't show that they're right.", "quantities": [{"quantity": "segregation energy, in eV: the guest's lowest form at the boundary less its lowest in the bulk, so negative where it's bound", "methods_and_checks": [{"for": ["Mg in place of Al", "Si in place of Al", "P in place of Al", "Ti in place of Al", "Ni in place of Al", "Cu in place of Al", "Zn in place of Al", "Mo in place of Al", "Ru in place of Al", "Sn in place of Al", "Ta in place of Al", "W in place of Al", "Ir in place of Al"], "about": "r²SCAN relaxations, from a learned potential's search, with the other methods as single points on those structures, scaled to their own lattices. They're at 0 K, with one guest in a small periodic cell. A guest is kept to its named sort of site, in the bulk too, though it may prefer another. In our tests on 6 cases in conducting compounds, twice the area moved the lowest segregation energy by 0.03 eV on average (3% of the mean size, and at most 0.05 eV), and the change in the work of separation by 0.02 eV on average (2% of the mean size, and at most 0.03 eV). Harder searches on other potentials found a form over 0.05 eV lower, in the bulk or at the boundary, in 1 of 20 random cases, and on the faces in 1 of 20. The wider cells were of NiAl, RuAl and TiN, the searches were in those, ZrN and TaN, and neither had a silicide or an antisite. Too few measurements could be compared to pass or fail our segregation energies in conducting compounds. Against the only one, a loosely measured free energy in NiAl, r²SCAN bound the guest too strongly, by 438% of the measured size."}, {"for": ["S in place of Al", "Cl in place of Al"], "about": "r²SCAN relaxations, from a learned potential's search, with the other methods as single points on those structures, scaled to their own lattices. They're at 0 K, with one guest in a small periodic cell. A guest is kept to its named sort of site, in the bulk too, though it may prefer another. In our tests on 6 cases in conducting compounds, twice the area moved the lowest segregation energy by 0.03 eV on average (3% of the mean size, and at most 0.05 eV), and the change in the work of separation by 0.02 eV on average (2% of the mean size, and at most 0.03 eV). Harder searches on other potentials found a form over 0.05 eV lower, in the bulk or at the boundary, in 1 of 20 random cases, and on the faces in 1 of 20. The wider cells were of NiAl, RuAl and TiN, the searches were in those, ZrN and TaN, and neither had a silicide or an antisite. The perfect crystal's energy, from which a segregation energy counts, is corrected to a cell of 432 sites, by r²SCAN's change there, in every method. Too few measurements could be compared to pass or fail our segregation energies in conducting compounds. Against the only one, a loosely measured free energy in NiAl, r²SCAN bound the guest too strongly, by 438% of the measured size."}, {"for": ["Mn in place of Al", "Co in place of Al"], "about": "r²SCAN relaxations, from a learned potential's search, with the other methods as single points on those structures, scaled to their own lattices. They're at 0 K, with one guest in a small periodic cell. A guest is kept to its named sort of site, in the bulk too, though it may prefer another. In our tests on 6 cases in conducting compounds, twice the area moved the lowest segregation energy by 0.03 eV on average (3% of the mean size, and at most 0.05 eV), and the change in the work of separation by 0.02 eV on average (2% of the mean size, and at most 0.03 eV). Harder searches on other potentials found a form over 0.05 eV lower, in the bulk or at the boundary, in 1 of 20 random cases, and on the faces in 1 of 20. The wider cells were of NiAl, RuAl and TiN, the searches were in those, ZrN and TaN, and neither had a silicide or an antisite. Too few measurements could be compared to pass or fail our segregation energies in conducting compounds. Against the only one, a loosely measured free energy in NiAl, r²SCAN bound the guest too strongly, by 438% of the measured size."}], "members": [{"member": "Mg in place of Al", "r²SCAN": 0.08, "PBEsol": 0.08, "RPBE": 0.07}, {"member": "Si in place of Al", "r²SCAN": -0.49, "PBEsol": -0.45, "RPBE": -0.46}, {"member": "P in place of Al", "r²SCAN": -1.18, "PBEsol": -0.94, "RPBE": -0.88}, {"member": "S in place of Al", "r²SCAN": -1.53, "PBEsol": -1.12, "RPBE": -1.14}, {"member": "Cl in place of Al", "r²SCAN": -1.12, "PBEsol": -0.77, "RPBE": -0.77}, {"member": "Ti in place of Al", "r²SCAN": -0.29, "PBEsol": -0.3, "RPBE": -0.29}, {"member": "Mn in place of Al", "r²SCAN": -0.06, "PBEsol": -0.07, "RPBE": -0.06}, {"member": "Co in place of Al", "r²SCAN": -0.12, "PBEsol": -0.17, "RPBE": -0.13}, {"member": "Ni in place of Al", "r²SCAN": -0.37, "PBEsol": -0.35, "RPBE": -0.34}, {"member": "Cu in place of Al", "r²SCAN": -0.13, "PBEsol": -0.11, "RPBE": -0.1}, {"member": "Zn in place of Al", "r²SCAN": -0.04, "PBEsol": -0.04, "RPBE": -0.03}, {"member": "Mo in place of Al", "r²SCAN": -0.88, "PBEsol": -1.14, "RPBE": -0.96}, {"member": "Ru in place of Al", "r²SCAN": -1.27, "PBEsol": -1.15, "RPBE": -1.12}, {"member": "Sn in place of Al", "r²SCAN": -1.01, "PBEsol": -0.95, "RPBE": -0.94}, {"member": "Ta in place of Al", "r²SCAN": -0.94, "PBEsol": -0.93, "RPBE": -0.86}, {"member": "W in place of Al", "r²SCAN": -1.53, "PBEsol": -1.46, "RPBE": -1.34}, {"member": "Ir in place of Al", "r²SCAN": -1.69, "PBEsol": -1.49, "RPBE": -1.44}], "agreement": {"margin": 0.05, "PBEsol against r²SCAN": {"on_each_member's_sign": {"agree": 16, "disagree": 0, "too_close_to_tell": 1}, "on_each_pair's_order": {"agree": 118, "disagree": 6, "too_close_to_tell": 12}, "mean_difference": 0.0712, "mean_absolute_difference_as_percent_of_the_mean_size": 14.7, "mean_absolute_difference_in_changes_between_members_as_percent_of_their_mean_size": 24.2}, "RPBE against r²SCAN": {"on_each_member's_sign": {"agree": 16, "disagree": 0, "too_close_to_tell": 1}, "on_each_pair's_order": {"agree": 122, "disagree": 6, "too_close_to_tell": 8}, "mean_difference": 0.105, "mean_absolute_difference_as_percent_of_the_mean_size": 15.6, "mean_absolute_difference_in_changes_between_members_as_percent_of_their_mean_size": 22.5}}}, {"quantity": "change in the ideal work of separation, in eV for each guest, when the boundary is parted into two free faces, with the guest in its lowest form on or just under either face", "methods_and_checks": [{"for": ["Mg in place of Al", "Si in place of Al", "P in place of Al", "S in place of Al", "Cl in place of Al", "Ti in place of Al", "Ni in place of Al", "Cu in place of Al", "Zn in place of Al", "Mo in place of Al", "Ru in place of Al", "Sn in place of Al", "Ta in place of Al", "W in place of Al", "Ir in place of Al"], "about": "r²SCAN relaxations, from a learned potential's search, with the other methods as single points on those structures, scaled to their own lattices. They're at 0 K, with one guest in a small periodic cell. A guest is kept to its named sort of site, in the bulk too, though it may prefer another. In our tests on 6 cases in conducting compounds, twice the area moved the lowest segregation energy by 0.03 eV on average (3% of the mean size, and at most 0.05 eV), and the change in the work of separation by 0.02 eV on average (2% of the mean size, and at most 0.03 eV). Harder searches on other potentials found a form over 0.05 eV lower, in the bulk or at the boundary, in 1 of 20 random cases, and on the faces in 1 of 20. The wider cells were of NiAl, RuAl and TiN, the searches were in those, ZrN and TaN, and neither had a silicide or an antisite. Too few measurements could be compared to pass or fail our changes to cohesion in conducting compounds. r²SCAN had the right sign for 0 of 2 guests that mechanical tests find to strengthen NiAl's boundaries, or for 2 of 2 with the guest left where the cut finds it. No other compound was checked."}, {"for": ["Mn in place of Al", "Co in place of Al"], "about": "r²SCAN relaxations, from a learned potential's search, with the other methods as single points on those structures, scaled to their own lattices. They're at 0 K, with one guest in a small periodic cell. A guest is kept to its named sort of site, in the bulk too, though it may prefer another. In our tests on 6 cases in conducting compounds, twice the area moved the lowest segregation energy by 0.03 eV on average (3% of the mean size, and at most 0.05 eV), and the change in the work of separation by 0.02 eV on average (2% of the mean size, and at most 0.03 eV). Harder searches on other potentials found a form over 0.05 eV lower, in the bulk or at the boundary, in 1 of 20 random cases, and on the faces in 1 of 20. The wider cells were of NiAl, RuAl and TiN, the searches were in those, ZrN and TaN, and neither had a silicide or an antisite. Too few measurements could be compared to pass or fail our changes to cohesion in conducting compounds. r²SCAN had the right sign for 0 of 2 guests that mechanical tests find to strengthen NiAl's boundaries, or for 2 of 2 with the guest left where the cut finds it. No other compound was checked."}], "members": [{"member": "Mg in place of Al", "r²SCAN": 0.17, "PBEsol": 0.04, "RPBE": 0.08}, {"member": "Si in place of Al", "r²SCAN": -0.98, "PBEsol": -0.83, "RPBE": -0.86}, {"member": "P in place of Al", "r²SCAN": -2.46, "PBEsol": -2.06, "RPBE": -2.1}, {"member": "S in place of Al", "r²SCAN": -2.68, "PBEsol": -2.43, "RPBE": -2.51}, {"member": "Cl in place of Al", "r²SCAN": -4.22, "PBEsol": -3.65, "RPBE": -4.09}, {"member": "Ti in place of Al", "r²SCAN": -0.27, "PBEsol": -0.19, "RPBE": -0.19}, {"member": "Mn in place of Al", "r²SCAN": 0.42}, {"member": "Co in place of Al", "r²SCAN": 0.51, "PBEsol": 0.47, "RPBE": 0.45}, {"member": "Ni in place of Al", "r²SCAN": 1.0, "PBEsol": 0.96, "RPBE": 0.89}, {"member": "Cu in place of Al", "r²SCAN": 1.02, "PBEsol": 0.98, "RPBE": 0.76}, {"member": "Zn in place of Al", "r²SCAN": 0.25, "PBEsol": 0.23, "RPBE": 0.07}, {"member": "Mo in place of Al", "r²SCAN": -1.05, "PBEsol": -0.93, "RPBE": -0.88}, {"member": "Ru in place of Al", "r²SCAN": 0.07, "PBEsol": 0.26, "RPBE": 0.22}, {"member": "Sn in place of Al", "r²SCAN": -2.28, "PBEsol": -2.15, "RPBE": -2.15}, {"member": "Ta in place of Al", "r²SCAN": -0.83, "PBEsol": -0.7, "RPBE": -0.66}, {"member": "W in place of Al", "r²SCAN": -1.2, "PBEsol": -1.06, "RPBE": -1.01}, {"member": "Ir in place of Al", "r²SCAN": 0.57, "RPBE": 0.57}]}]}